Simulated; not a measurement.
{"formula": "Ca2Pd3Ga2", "space_group": "C2/m", "property": "optical response and colour of a metal", "method": {"name": "r²SCAN", "program": "dft", "known_error": "In our tests on 21 metals, its reflectance near 633 nm missed the measured one by 4 percentage points in the median, but by 19 to 28 in copper, TiN and AuAl₂, and in an earlier test by 38 in VN."}, "notes": ["The spectrum is that of independent particles, without local fields or spin–orbit coupling. The free electrons' damping isn't calculated, but taken as 0.1 eV. The transitions between bands are smeared by 0.1 eV, and their lifetimes, which would smooth peaks and dips, are left out.", "A reflectance is a flat surface's at normal incidence, and the colour is that of its mirror reflection in daylight. They and ε are means over polarisations. The film is free-standing and has that mean ε, and the sunlight is AM1.5G. The sphere is far smaller than the wavelength, and a value for a range is a mean over photon energy.", "The lowest plasmon is taken as the first energy at which ε₁ rises through zero with an ε₂ under 2, or under 5 if that zero is sharp. The strongest peak of energy loss can lie far higher. Over 8 eV ε₁ often grazes zero, so the plasmon can be many eV wide, and another zero could have counted. Its energy hasn't been tested against measurement."], "values": {"unscreened_plasma_energy_of_free_electrons_eV": 4.35, "least_unscreened_plasma_energy_over_polarisations_eV": 3.22, "polarisation_of_plasmon_and_onset": "in the direction in which the crystal conducts best", "lowest_plasmon_eV": 11.27, "interband_onset_eV": null, "reflectance_percent": {"450 nm": 42, "550 nm": 50, "633 nm": 58, "650 nm": 58}, "permittivity_at_633_nm": {"ε1": -5.3, "ε2": 10}, "interband_ε2": {"0.5 eV": 59, "0.75 eV": 48, "1 eV": 31, "1.25 eV": 23, "1.5 eV": 16, "2 eV": 9.9, "3 eV": 8.5, "5 eV": 4.4}, "plasmonic_quality_−ε1/ε2_at_633_nm": 0.52, "colour_CIELAB": {"L*": 77, "a*": 2, "b*": 10, "C*": 10}, "sunlight_absorbed_by_an_opaque_piece_percent": 39, "daylight_through_a_10_nm_film_percent": 40, "width_of_hyperbolic_range_eV": 0.0, "absorption_of_a_small_sphere_in_water_um2_per_um3": {"400 to 700 nm": 26, "700 to 1350 nm": 6.5}, "mean_interband_ε2_from_800_to_2500_nm": 35}, "structure": {"cell": {"a": 10.751, "b": 3.889, "c": 7.138, "beta": 113.76}, "sites": [["Ca", "4i", 0.3731, 0, 0.241], ["Pd", "2a", 0, 0, 0], ["Pd", "4i", 0.1335, 0, 0.4416], ["Ga", "4i", 0.3535, 0, 0.7741]], "relaxed_in": "r²SCAN", "starting_structure": "a calculated one from the Alexandria database"}, "ground_state": {"method": "r²SCAN", "program": "dft", "energy_above_hull_meV_per_atom": 69, "magnetic_order": "none"}, "notes_on_the_results": {"notes": ["The free electrons' plasma energy is 4.35 eV (4.9 along b, 4.7 nearly perpendicular to the ab plane and 3.2 at 9° from a). The plasmon is given for light polarised in the direction in which the crystal conducts best. That polarisation's ε₁ first rises through zero at 8.88 eV, but with an ε₂ of 2.2 that is too damped to count as a plasmon. With such a loss a zero counts only if its width is under a fifth of its energy, and this one's width is 3.48 eV. The lowest zero that is sharp, or has little loss, is the plasmon at 11.27 eV.", "For light polarised in the direction in which the crystal conducts best, the ε₂ of the transitions between bands is already over 1 at 0.3 eV, the lowest energy that is looked at, so no onset is given. A clear window, in which it stays under 1 just above the plasmon, is looked for only where the plasmon lies under 5 eV.", "At 633 nm, by axis, ε is −12 + 8.4i along b, −3.9 + 9.7i at 8° from a and 0.18 + 13i nearly perpendicular to the ab plane. Depending on the polarisation, the reflectance runs from 46 to 75%, a contrast of 29 points.", "The absorption of a small sphere of it in water has no strong, clear peak between 0.5 and 5 eV, but rises to 98 μm² per μm³ by 5 eV. The sphere's plasmon needs ε₁ near −3.5 and a small ε₂.", "From 5.40 eV to 7.82 eV, ε₁ is negative for one polarisation and positive for another, and that is the widest of several such stretches. But to count as hyperbolic it has to be larger in size than ε₂ in both, and no such range is 0.05 eV wide. Within that stretch it comes nearest at 5.84 eV, where ε is −0.96 + 3.3i along b and 0.96 + 3.7i at 20° from a."]}, "run_times": {"this_property": ["r²SCAN single point with independent-particle optics (7 atoms, 450 k-points, 116 bands, k·p interpolation between the k-points): 2.3 min on 4 vCPUs (AMD EPYC)."]}}